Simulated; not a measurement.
{"what": "Modifying a surface, as before an etch: NH₂ replaced by Cl, on β-Si₃N₄(0001) with 6.0 NH₂ and 6.0 NH per nm²", "coverage": "6 exchanges in the cell, which is 4.0 per nm², or 2 for each (1×1) cell of the unreconstructed face", "series": "The coverage changes, through 1, 3, 6 and 9 in the cell.", "method": "Plane-wave PAW DFT in our DFT code, with a smooth cutoff centred on 570 eV, a Γ-centred 2×2 mesh, a dipole correction, and Gaussian smearing of 0.02 eV, extrapolated to zero. Slabs and gases were relaxed in r²SCAN+rVV10. RPBE, rev-vdW-DF2 and HSE06 are single points on the r²SCAN+rVV10 structures and lattice, and of those only rev-vdW-DF2 has dispersion. The cell keeps the untreated lattice, so a modified layer can be strained. Energies have no zero-point, thermal or spin–orbit terms, and none is a barrier. Each slab's energy had a search for lower electronic states, spin-polarised ones included (a lighter one in HSE06). Each gas is the lowest of a few shapes, in each functional's own lowest spin, which needn't be the measured ground state.", "starting_surface": "H₄₅N₆₉Si₄₅, over 149.9 Å². The slab was cut from the bulk crystal, with five atomic planes. Its lowest layers are held at the bulk's places, and their cut bonds are capped with H. Its top was annealed with the learned potential PET-MAD-S 1.6, and r²SCAN+rVV10 then chose among several forms. The crystal's own narrow channels run straight through the slab, to its held back.", "search": "Basin hopping with short anneals, on the learned potentials PET-MAD-XS and PET-MAD-S (1.6), which have no spin, tried 7,481 structures, with the added atoms on the surface, in its bonds and beneath it. The lowest structures at a lower coverage (repeated at other sites) and with other added elements were also tried here, first on a learned potential. The surface's own atoms could move, but none was added or lost beyond the exchange, which fixes only the net composition. A structure didn't count if a molecule had come off (but for a hydride that hydrogen bonds hold), if two like added atoms had bonded, if one lay among the held atoms, or if it stood over 6 Å above the starting top. DFT calculated 16 of them and relaxed 7, with PET-MAD-S choosing the optimiser's steps. The lowest in this cell needn't be the real surface's form, nor one that it can reach.", "known_errors": "This surface's values haven't been checked against measurements. On elemental metals, r²SCAN+rVV10 overbound 14 measured adatoms by a mean 12% of their bonds (0.41 eV), and RPBE erred by 5%. Against nine measured enthalpies of reactions among main-group gases, the bare electronic energies were off by a mean 2% (0.16 eV) in r²SCAN+rVV10, 8% in RPBE, 5% in rev-vdW-DF2 and 2% in HSE06. Against four of tungsten's fluorides, which also lack spin–orbit coupling, r²SCAN+rVV10 overbound by a mean 7% (0.9 eV). Removal energies haven't been checked against measurements, and aren't etch rates. They can jump by several eV between coverages, with how well the hole heals. Of about 1,600 whose remaining atoms another calculation also reached, a fifth were over 10% lower with the rest in its lowest known form. RPBE's removal energies can be far below the others'. In one test each on Si, TiN and HfO₂, relaxing the slabs in RPBE at its own volume raised them by 1, 5 and 19% (up to 0.65 eV), which closed under a fifth of that difference. A second search, twice as hard and from another seed, ended over 0.05 eV a cell above or below the first in 3 of 78 plain overlayers, and in 33 of 76 rebuilt layers. Those 33 differed by a median 3% of the mean reaction energy (0.04 eV), and four by over 10%. On the same structures and one k-point, VASP differed from our DFT code by a mean 0.7% in both 173 reaction energies (0.01 eV) and 100 removal energies (0.03 eV).", "lowest_structure_in_r²SCAN+rVV10": "The added atoms lie on the surface, and break none of its back bonds.", "reaction_energies_eV (negative is downhill)": [{"reaction": "NH₂(surface) + HCl(g) → Cl(surface) + NH₃(g)", "mean_from_the_starting_surface": {"r²SCAN+rVV10": -0.42, "RPBE": -0.44, "rev-vdW-DF2": -0.4, "HSE06": -0.4}, "methods_on_its_sign": "they agree", "mean_from_3_to_6_in_the_cell": {"r²SCAN+rVV10": -0.36, "RPBE": -0.38, "rev-vdW-DF2": -0.34, "HSE06": -0.34}}, {"reaction": "NH₂(surface) + 1/2 Cl₂(g) → Cl(surface) + 1/2 N₂(g) + H₂(g)", "mean_from_the_starting_surface": {"r²SCAN+rVV10": -0.38, "RPBE": -0.54, "rev-vdW-DF2": -0.42, "HSE06": -0.27}, "methods_on_its_sign": "they agree"}], "the_modified_layer": {"about": "All in r²SCAN+rVV10, as means over each group. For the surface's own atoms, two numbers are the values before and after the modification. Bonds are judged by distance. A back bond joins two of the starting surface's atoms, other than H and terminal groups, and counts as broken once it's 25% longer or another atom has gone into it. ICOHP (more negative for a stronger covalent bond, and not a bond energy) and the bond order ICOBI come from our DFT code's own, still provisional projection, and compare only between bonds of the same elements. Bader's charges are left out where their basins are in doubt. Löwdin's depend on the projection, and show only trends.", "added_atoms": [{"atoms": "6 Cl, bonded to 1 Si", "height_over_those_Å": 1.81, "Bader_charge_e": -0.8, "Löwdin_charge_e": -0.28, "Cl–Si": {"length_Å": 2.084, "ICOHP_eV": -7.25, "ICOBI": 0.82}}], "lowest_and_highest_added_atom_over_the_starting_top_Å": [-0.48, -0.48], "mean_distance_to_the_nearest_like_added_atom_Å": {"Cl": 4.23}, "the_surface's_atoms": [{"atoms": "6 Si, bonded to 1 Cl of the added atoms", "rise_Å": -0.03, "Bader_charge_e": [3.22, 3.18], "change_of_Löwdin_charge_e": -0.08, "back_bonds_an_atom": {"before": 3.0, "kept": 3.0}, "kept_back_bonds": {"to": "N", "length_Å": [1.723, 1.708], "ICOHP_eV": [-8.21, -8.24], "ICOBI": [0.793, 0.811]}}], "broken_back_bonds_in_the_cell": 0}, "levels_eV": {"about": "The edges are the highest filled and lowest empty levels on the mesh, from the vacuum over the top face. The whole slab's are often states of its untreated back, so the upper half's take only levels with a third or more of their weight above about the starting slab's middle, and can jump by 1 eV or more as a level crosses that share. They are a thin slab's, which may be surface states, and aren't the bulk's ionisation energy or electron affinity.", "edges": {"r²SCAN+rVV10": {"before": {"whole_slab": [-4.25, -0.52], "upper_half": [-4.41, -0.52]}, "after": {"whole_slab": [-5.81, -1.14], "upper_half": [-5.83, -0.78]}}, "HSE06": {"before": {"whole_slab": [-4.84, -0.63], "upper_half": [-5.01, -0.63]}, "after": {"whole_slab": [-6.42, -1.36], "upper_half": [-6.45, -0.82]}}}, "rise_of_the_vacuum_level_over_the_held_atoms'_potential": {"r²SCAN+rVV10": 1.58, "RPBE": 1.54, "rev-vdW-DF2": 1.52, "HSE06": 1.6}}, "other_structures": {"others_that_r²SCAN+rVV10_relaxed_to_within_0.01_to_0.2_eV_a_cell": 4, "some_with_other_sites_or_bonds (which needn't be the next lowest)": [{"r²SCAN+rVV10_energy_above_this_one_eV_a_cell": 1.17, "added_atoms": "6 Cl bonded to 1 Si. Broken bonds of the surface's own: 1. New ones: 1."}]}, "structure": {"about": "Relaxed in r²SCAN+rVV10, in Cartesian Å, and without its 81 deepest atoms.", "cell": [[13.158, 0.0, 0.0], [-6.579, 11.395, 0.0], [0.0, 0.0, 29.0]], "added": ["Cl 6.73 8.94 10.80", "Cl 2.05 8.95 10.80", "Cl 4.38 4.90 10.80", "Cl -2.17 8.68 10.80", "Cl 2.03 1.33 10.80", "Cl 6.72 1.38 10.80"], "others": ["H 0.69 4.74 11.25", "H 8.71 5.82 11.25", "H 10.34 0.83 11.25", "H 8.27 4.32 10.70", "H 11.86 1.21 10.70", "H -0.40 5.87 10.70", "N 8.68 5.21 10.45", "N 10.89 1.11 10.45", "N 0.17 5.08 10.45", "H -3.95 10.54 9.78", "H 4.53 1.95 9.78", "H -0.58 10.30 9.78", "H 5.97 6.44 9.77", "H 2.60 6.80 9.77", "H 4.59 9.55 9.77", "H -0.53 3.02 9.66", "H -2.35 5.63 9.66", "H 9.46 2.75 9.66", "N 2.17 3.81 9.10", "N 8.79 0.02 9.10", "N 8.78 7.57 9.10", "Si 8.12 5.98 9.02", "Si 10.50 0.24 9.02", "Si 1.12 5.18 9.02", "Si 1.51 2.23 8.99", "Si -2.69 7.79 8.99", "Si 7.76 1.37 8.99", "Si 1.55 9.84 8.99", "Si 3.86 4.02 8.99", "Si 7.75 8.93 8.99", "N -0.17 2.39 8.95", "N -1.99 6.25 8.95", "N 8.74 2.75 8.95", "N -0.13 10.01 8.92", "N -4.43 10.30 8.92", "N 4.56 2.48 8.92", "N 6.43 6.19 8.91", "N 4.58 10.08 8.91", "N 2.14 6.53 8.91", "N 4.39 0.00 7.66", "N -2.19 3.80 7.65", "N 4.39 7.60 7.64", "Si 5.07 1.59 7.56", "Si -3.91 11.19 7.56", "Si -1.16 10.01 7.56", "N 6.79 1.41 7.56", "N 1.96 1.38 7.56", "N -2.17 8.61 7.56", "Si 5.07 9.18 7.55", "Si -1.50 5.38 7.55", "Si 2.67 7.40 7.55", "Si 9.25 3.61 7.55", "Si 5.42 6.21 7.55", "Si -1.17 2.41 7.55", "N 6.79 8.98 7.55", "N 1.99 8.99 7.55", "N 4.38 4.82 7.55", "N 10.98 1.02 7.54", "N 0.21 5.20 7.54", "N 8.55 5.18 7.54"]}, "run_times": ["r²SCAN+rVV10 relaxation of the starting surface in our DFT code, with other functionals' single points (159 atoms): 418 s on 16 vCPUs (AMD EPYC).", "r²SCAN+rVV10 relaxations of a gas in our DFT code, with other functionals' single points, 5 runs (2 to 4 atoms): 29 to 291 s each on 8 vCPUs (AMD EPYC).", "relaxations with the treatment undone, on the learned potential PET-MAD-S (1.6): 372 s on 16 vCPUs (AMD EPYC).", "HSE06 single points in our DFT code, from r²SCAN+rVV10's states (159 atoms): 39 s on one H100.", "basin hopping on the learned potentials PET-MAD-XS and PET-MAD-S (1.6), 2 runs (147 atoms): 1,705 to 3,227 s each on 16 vCPUs (AMD EPYC).", "r²SCAN+rVV10 relaxations of a coverage's candidates in our DFT code, with other functionals' single points (147 atoms): 1,815 s on 16 vCPUs (AMD EPYC).", "relaxations with a learned potential, and not DFT, 2 runs (147 atoms): 1 s each on one shared H100.", "a look for atoms to remove, on the learned potential PET-MAD-S (1.6): 1 s on 16 vCPUs (AMD EPYC).", "HSE06 single points in our DFT code, from r²SCAN+rVV10's states (147 atoms): 35 s on one H200."]}